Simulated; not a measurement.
{"formula": "Co2Zn3Ga7", "space_group": "C2/c", "property": "plasma frequency and Fermi velocity", "method": {"name": "r²SCAN", "program": "The DFT code and BoltzTraP2 26.3.1", "known_error": "In our tests on 28 metals, its plasma frequencies missed the measured ones by 13% in the median and were mostly too high, most of all in the magnets Fe and FeSn, at 1.7 and 2.6 times the measured."}, "notes": ["The remaining notes are on the crystal's structure and ground state.", "r²SCAN puts the magnetic metals Cr, Fe and Co too low in energy beside many of their compounds, so one that has been made can seem unstable, most of all where that element is among its competing phases."], "caution": "Some of these results are doubtful; see the notes after them.", "structure": {"cell": {"a": 8.8, "b": 9.003, "c": 9.621, "beta": 90.98}, "sites": [["Co", "8f", 0.2452, 0.2387, 0.3512], ["Zn", "4e", 0, 0.7631, 0.25], ["Zn", "8f", 0.2473, 0.0277, 0.777], ["Ga", "4e", 0, 0.2553, 0.25], ["Ga", "8f", 0.0698, 0.1175, 0.5054], ["Ga", "8f", 0.119, 0.4304, 0.4909], ["Ga", "8f", 0.2435, 0.3095, 0.8902]], "relaxed_in": "r²SCAN", "starting_structure": "a guess, made by putting other elements into another crystal's structure, and relaxing or resizing it with learned potentials"}, "values": {"plasma_frequency_eV": null, "rms_fermi_velocity_1e5_m_per_s": null, "resistivity_times_mean_free_path_1e-16_ohm_m2": null}, "ground_state": {"method": "r²SCAN", "program": "dft", "energy_above_hull_meV_per_atom": 38, "magnetic_order": "none"}, "notes_on_the_results": {"notes": ["The sums over the Fermi surface are at 300 K, without spin–orbit coupling. The plasma frequency is Drude's, unscreened. All electrons are taken to have one mean free path λ, which isn't calculated. Correlations that make electrons heavier are left out. The figures below failed a check, so they are only a guide, and aren't given as values.", "The plasma frequency is 2.94 eV at 8° from [10−1], 2.87 along b and 2.84 at 3° from [101], with a root mean square of 2.89. The root-mean-square velocity is 3.78 × 10⁵ m/s. On their own k-mesh, these sums have 0.35 states per eV and atom at the Fermi level.", "The resistivity times λ is 23.9 × 10⁻¹⁶ Ω m² at 9° from [10−1] and 24.7 across that direction, with a harmonic mean of 24.4.", "These figures aren't quite converged: between the two densest k-meshes that were used, the lowest, the middle and the highest plasma frequency differ by 0.09, 0.14 and 0.11 eV, and their root mean square by 4%.", "These figures fail our check of the slopes at some points, where the interpolated ones are about 8% too shallow."]}, "run_times": {"this_property": ["r²SCAN single point with band energies, 22 runs (24 atoms, 128 k-points): from 50 s (bands at 164 k-points) to 3.5 min (bands at 959 k-points) on 16 vCPUs, summing to 41 min.", "BoltzTraP2, band interpolation and Boltzmann transport, 5 runs (24 atoms): from 2 s (9 bands, 57 irreducible k-points) to 54 s (10 bands, 3,060 irreducible k-points) on 4 vCPUs (Intel Xeon), summing to 72 s.", "BoltzTraP2, band interpolation and Boltzmann transport (24 atoms, 10 bands, 8,631 irreducible k-points): 3.5 min on 32 vCPUs (Intel Xeon).", "Together these used 13 vCPU-hours."]}}